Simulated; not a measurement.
{"formula": "BaBi2O4", "space_group": "R-3m", "property": "large polarons", "method": {"name": "r²SCAN+rVV10, by Fröhlich's model and Feynman's solution of it, from the band masses, the Born charges and the vibrations at Γ, with the response to a field in r²SCAN", "program": "dft", "known_error": "In our tests on six simple semiconductors and halides, the electrons' coupling lay within 20% of the value that follows from measurements in five (listed by Devreese, arXiv:cond-mat/0004497) and was half of it in CuCl (whose measured phonon we took from memory), and holes, edges of d or f bands and compounds of Pb, Bi or Po weren't tested."}, "notes": ["Spin–orbit coupling is left out. Where an edge is made of the levels of Bi, other than s levels, it can change that carrier's mass severalfold, and the other values change with the mass.", "Masses are in electron masses, at the polar phonons' energy from each band edge, and α is the Fröhlich coupling. The model leaves out short-range forces, which can trap a carrier whatever its α.", "Here k is in the reciprocal vectors of the cell that is given.", "The remaining notes are on the crystal's structure and ground state.", "Without spin–orbit coupling, a wide gap in r²SCAN+rVV10 of an oxide of Bi is typically within about 10% of the measured edge of absorption."], "structure": {"cell": {"a": 4.024, "c": 30.299}, "sites": [["Ba", "3a", 0, 0, 0], ["Bi", "6c", 0, 0, 0.2242], ["O", "6c", 0, 0, 0.1093], ["O", "6c", 0, 0, 0.2907]], "relaxed_in": "r²SCAN+rVV10", "starting_structure": "a calculated one from the Alexandria database"}, "values": {"electron_frohlich_coupling": 3.35, "electron_polaron_binding_meV": 168, "electron_polaron_mass_m_e": 4.6, "hole_frohlich_coupling": null, "hole_polaron_binding_meV": null, "hole_polaron_mass_m_e": null, "mean_longitudinal_polar_phonon_meV": 49}, "ground_state": {"method": "r²SCAN+rVV10", "program": "dft", "energy_above_hull_meV_per_atom": 96, "magnetic_order": "none"}, "notes_on_the_results": {"notes": ["ε∞ is 4.65 and ε₀ is 11.6, and 1/ε∞ − 1/ε₀, as a mean over directions, is 0.129. The longitudinal polar modes that screen most lie between 33 and 82 meV.", "Electrons, at the zone-boundary point k = (0, 0.5, 1): the conductivity mass is 1.9, and α uses ⟨√m⟩² = 2.2. Summed over the polar modes, α is 3.35, and with a mean phonon of 48 meV the length √(ħ/2mω) is 6.1 Å. The polaron is bound by 168 meV, and its mass is 4.6. With the band's anisotropy, the coupling adds to the polaron's mass, to first order, as α = 4.06 would in a round band. By direction and band, the masses run from about 1.0 to 11 or more, so one mass stands for them only roughly. The band is no ellipsoid, and by a rough estimate its warping could change the polaron's mass by a tenth to a fifth.", "Holes, at a point near k = (0.33, 0.33, 0.33): by our interpolation, one of their bands is flat, or curves the other way, in some direction, so no mass is given, and the model isn't applied.", "Each band within 0.12 eV of an edge is calculated out to 0.4 Å⁻¹ from it, and interpolated smoothly between the calculated directions. The conductivity mass is from the carriers' mean squared speed in those bands, by Boltzmann's weights. Their kT is set to two fifths of the phonons' energy, so that a parabolic band's current would be carried at that energy.", "For the coupling and the range of masses, a band is taken as a parabola in each direction, which understates α and the polaron's mass where it flattens further out. Where it doesn't reach the phonons' energy, the parabola is fitted where it comes nearest to that, and is rough. In the coupling, a split-off band counts by its Boltzmann factor at 300 K, or is left out if it's over 0.04 eV away and flat in some direction. A polaron's mass is the conductivity mass times the factor that Feynman's whole solution gives for the ellipsoid that best fits its band.", "The remaining notes are on the crystal's structure and ground state.", "The crystal lies 96 meV per atom above another structure of this formula, one built by analogy with a form of SrBi₂O₄, in space group C2/m."]}, "run_times": {"this_property": ["r²SCAN+rVV10 finite-difference Γ-point phonons with their ground state (7 atoms, 121 k-points): 22 s on 16 vCPUs (AMD EPYC).", "r²SCAN DFPT permittivity and Born charges with their ground state (7 atoms, 121 k-points, further k-points of its own for the field's response): 19 s on 4 vCPUs (AMD EPYC).", "r²SCAN+rVV10 single point with band energies, 2 runs (7 atoms, 100 k-points): 5 s (bands at 1 k-point) and 14 s (bands at 98 k-points) on 4 vCPUs (AMD EPYC).", "r²SCAN+rVV10 single point with band energies (7 atoms, 100 k-points, bands at 393 k-points): 9 s on 16 vCPUs (AMD EPYC).", "r²SCAN+rVV10 single point with band energies (7 atoms, 100 k-points, bands at 393 k-points): 31 s on 4 vCPUs (Intel Xeon).", "Together these used 13 vCPU-minutes."]}}